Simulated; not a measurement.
{"formula": "MgHgSe2", "space_group": "R3m", "property": "relaxed structure and formation energy", "method": {"name": "r²SCAN+rVV10", "program": "dft", "known_error": "On compounds with a large volume per atom in our tests, it missed measured formation enthalpies by 0.06 eV per atom and volumes by 1.7% on average. Its competing phases and elements may have used any of our builds. Put on one zero, their energies agreed within 0.13 meV per atom in nine of ten, but about one magnetic run in fifty ended in another state."}, "notes": ["A learned potential took the relaxation's first steps, and DFT finished it. No distortion of lower symmetry was looked for, except any that an order of spins or orbitals brings, so the crystal may be unstable against one.", "The values with spin–orbit coupling rest on a further run, with no atom moved. All the others leave it out.", "The hull is built from a list of measured and predicted phases of these elements, in the same method. Most of those were relaxed by a learned potential and then loosely by DFT, which in a few left the potential's cell as it was.", "A label such as Se1 counts that element's sites, in the structure's order.", "The formation energy is relative to hcp Mg, solid Hg and trigonal Se.", "Without spin–orbit coupling, a narrow gap in r²SCAN+rVV10 of a compound of Sb, Te, Hg or Tl can be too wide as well as too narrow."], "caution": "Some of these results are doubtful; see the notes after them.", "values": {"formation_energy_eV_per_atom": -0.827, "energy_above_hull_meV_per_atom": 36, "cohesive_energy_eV_per_atom": 2.82, "band_gap_eV": 0.64, "gap_is_direct": true, "least_direct_gap_eV": 0.64, "density_g_per_cm3": 5.79, "volume_Å3_per_atom": 27.47, "magnetic_order": "none", "formation_energy_with_spin_orbit_eV_per_atom": -0.834, "band_gap_with_spin_orbit_eV": 0.55, "least_direct_gap_with_spin_orbit_eV": 0.55, "dimensions_of_bonding": 3, "is_polar": true, "nearest_neighbours_Å": {"Mg–Se": 2.57, "Hg–Se": 2.65}, "neighbours": {"Mg": "4 Se (1 at 2.57 and 3 at 2.58 Å) [MgSe₄ tetrahedron]", "Hg": "4 Se (3 at 2.65 and 1 at 2.66 Å) [HgSe₄ tetrahedron]", "Se1": "3 Mg at 2.58 Å and 1 Hg at 2.66 Å", "Se2": "1 Mg at 2.57 Å and 3 Hg at 2.65 Å"}, "lowest_mixture_of_other_formulas": [{"formula": "HgSe", "space_group": "P3_221", "share_of_atoms": 0.5, "formation_energy_eV_per_atom": -0.254, "structure_is_from": "the Materials Project"}, {"formula": "MgSe", "space_group": "Fm-3m", "share_of_atoms": 0.5, "formation_energy_eV_per_atom": -1.473, "structure_is_from": "the Materials Project"}], "energy_above_that_mixture_meV_per_atom": 36}, "structure": {"cell": {"a": 4.284, "c": 20.745}, "sites": [["Mg", "3a", 0, 0, 0], ["Hg", "3a", 0, 0, 0.4967], ["Se", "3a", 0, 0, 0.3684], ["Se", "3a", 0, 0, 0.876]], "relaxed_in": "r²SCAN+rVV10", "before_relaxation": {"source": "a calculated one from the Alexandria database", "space_group": "R3m", "cell": {"a": 4.349, "c": 21.073}, "sites": [["Mg", "3a", 0, 0, 0], ["Hg", "3a", 0, 0, 0.4971], ["Se", "3a", 0, 0, 0.3686], ["Se", "3a", 0, 0, 0.8765]]}}, "notes_on_the_results": {"notes": ["With a gap as narrow as this crystal's, r²SCAN+rVV10 can put the wrong valley lowest, as it does in Ge.", "Through its 4 Se, Mg shares corners with 6 Mg (Mg–Se–Mg 112°) and 6 Hg. Through its 4 Se, Hg shares corners with 6 Mg and 6 Hg (Hg–Se–Hg 108°).", "The HgSe in the mixture lies 24 meV per atom below its usual form, which is in space group F-43m (COD 9000047).", "Another structure of this formula, one from Alexandria in space group Pmn2_1, lies 1 meV per atom below the crystal, which counts as a tie, and has nearly the same volume.", "No moments survive from a start with parallel spins.", "The band gap is direct, at Γ."]}, "run_times": {"relaxation_and_ground_state": ["The learned potential PET-MAD, first guess at the structure, which DFT may not use (4 atoms): 10 s on 4 vCPUs (Intel Xeon).", "r²SCAN+rVV10 single point, 3 runs (4 atoms): from 7 s (392 k-points) to 19 s (108 k-points, spin-polarised) on 4 vCPUs, summing to 39 s.", "r²SCAN+rVV10 relaxation (4 atoms, 196 k-points, 6 steps): 12 s on 4 vCPUs (AMD EPYC).", "r²SCAN+rVV10 single point with band energies, 4 runs (4 atoms, 242 k-points): from 16 s (bands at 12 k-points) to 40 s (bands at 150 k-points) on 4 vCPUs (Intel Xeon), summing to 92 s.", "r²SCAN+rVV10+SOC single point with band energies (4 atoms, 108 k-points, bands at 8 k-points): 27 s on 4 vCPUs (Intel Xeon).", "Together these used 12 vCPU-minutes."]}}